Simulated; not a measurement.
{"formula": "CaNiPd2Ga4", "space_group": "R-3m", "property": "optical response and colour of a metal", "method": {"name": "r²SCAN", "program": "dft", "known_error": "In our tests on 21 metals, its reflectance near 633 nm missed the measured one by 4 percentage points in the median, but by 19 to 28 in copper, TiN and AuAl₂, and in an earlier test by 38 in VN."}, "notes": ["The spectrum is that of independent particles, without local fields or spin–orbit coupling. The free electrons' damping isn't calculated, but taken as 0.1 eV. The transitions between bands are smeared by 0.1 eV, and their lifetimes, which would smooth peaks and dips, are left out.", "A reflectance is a flat surface's at normal incidence, and the colour is that of its mirror reflection in daylight. They and ε are means over polarisations. The film is free-standing and has that mean ε, and the sunlight is AM1.5G. The sphere is far smaller than the wavelength, and a value for a range is a mean over photon energy.", "The lowest plasmon is taken as the first energy at which ε₁ rises through zero with an ε₂ under 2, or under 5 if that zero is sharp. The strongest peak of energy loss can lie far higher. Over 8 eV ε₁ often grazes zero, so the plasmon can be many eV wide, and another zero could have counted. Its energy hasn't been tested against measurement."], "values": {"unscreened_plasma_energy_of_free_electrons_eV": 5.55, "least_unscreened_plasma_energy_over_polarisations_eV": 3.04, "polarisation_of_plasmon_and_onset": "across c", "lowest_plasmon_eV": 13.95, "interband_onset_eV": null, "reflectance_percent": {"450 nm": 46, "550 nm": 52, "633 nm": 53, "650 nm": 55}, "permittivity_at_633_nm": {"ε1": -3.0, "ε2": 11}, "interband_ε2": {"0.5 eV": 44, "0.75 eV": 53, "1 eV": 25, "1.25 eV": 17, "1.5 eV": 13, "2 eV": 11, "3 eV": 9.9, "5 eV": 6.0}, "plasmonic_quality_−ε1/ε2_at_633_nm": 0.27, "colour_CIELAB": {"L*": 77, "a*": -1, "b*": 4, "C*": 4}, "sunlight_absorbed_by_an_opaque_piece_percent": 38, "daylight_through_a_10_nm_film_percent": 34, "width_of_hyperbolic_range_eV": 0.0, "absorption_of_a_small_sphere_in_water_um2_per_um3": {"400 to 700 nm": 22, "700 to 1350 nm": 5.6}, "mean_interband_ε2_from_800_to_2500_nm": 30}, "structure": {"cell": {"a": 4.189, "c": 26.84}, "sites": [["Ca", "3a", 0, 0, 0], ["Ni", "3b", 0, 0, 0.5], ["Pd", "6c", 0, 0, 0.2348], ["Ga", "6c", 0, 0, 0.1366], ["Ga", "6c", 0, 0, 0.4055]], "relaxed_in": "r²SCAN", "starting_structure": "a calculated one from the Alexandria database"}, "ground_state": {"method": "r²SCAN", "program": "dft", "energy_above_hull_meV_per_atom": 99, "magnetic_order": "none"}, "notes_on_the_results": {"notes": ["The free electrons' plasma energy is 5.55 eV (6.5 across c and 3.0 along c). The plasmon is given for light polarised across c, where the crystal conducts best. That polarisation's ε₁ first rises through zero at 5.47 eV, but with an ε₂ of 5.1 that is too damped to count as a plasmon. The lowest zero that is sharp, or has little loss, is the plasmon at 13.95 eV.", "Up to 8 eV, the mean ε₂ of the transitions between bands has a local peak of 52 at 0.7 eV. For light polarised across c, the ε₂ of the transitions between bands is already over 1 at 0.3 eV, the lowest energy that is looked at, so no onset is given. A clear window, in which it stays under 1 just above the plasmon, is looked for only where the plasmon lies under 5 eV.", "At 633 nm, by axis, ε is −6.0 + 10i across c and 3.1 + 13i along c. Depending on the polarisation, it reflects 58% across c and 42% along c, a contrast of 16 points.", "The absorption of a small sphere of it in water has no strong, clear peak between 0.5 and 5 eV, but rises to 72 μm² per μm³ by 5 eV. The sphere's plasmon needs ε₁ near −3.5 and a small ε₂.", "From 1.45 eV to 4.18 eV, ε₁ is negative for one polarisation and positive for another, and that is the widest of several such stretches. But to count as hyperbolic it has to be larger in size than ε₂ in both, and no such range is 0.05 eV wide. Within that stretch it comes nearest at 2.12 eV, where ε is −4.3 + 12i across c and 4.2 + 14i along c."]}, "run_times": {"this_property": ["r²SCAN single point with independent-particle optics (8 atoms, 512 k-points, 121 bands, k·p interpolation between the k-points): 1.8 min on 4 vCPUs (Intel Xeon)."]}}